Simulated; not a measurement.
{"formula": "Ni3As", "space_group": "I-4", "property": "optical response and colour of a metal", "method": {"name": "r²SCAN", "program": "dft", "known_error": "In our tests on 21 metals, its reflectance near 633 nm missed the measured one by 4 percentage points in the median, but by 19 to 28 in copper, TiN and AuAl₂, and in an earlier test by 38 in VN."}, "notes": ["The spectrum is that of independent particles, without local fields or spin–orbit coupling. The free electrons' damping isn't calculated, but taken as 0.1 eV. The transitions between bands are smeared by 0.1 eV, and their lifetimes, which would smooth peaks and dips, are left out.", "A reflectance is a flat surface's at normal incidence, and the colour is that of its mirror reflection in daylight. They and ε are means over polarisations. The film is free-standing and has that mean ε, and the sunlight is AM1.5G. The sphere is far smaller than the wavelength, and a value for a range is a mean over photon energy.", "The lowest plasmon is taken as the first energy at which ε₁ rises through zero with an ε₂ under 2, or under 5 if that zero is sharp. The strongest peak of energy loss can lie far higher. Over 8 eV ε₁ often grazes zero, so the plasmon can be many eV wide, and another zero could have counted. Its energy hasn't been tested against measurement."], "values": {"unscreened_plasma_energy_of_free_electrons_eV": 2.48, "least_unscreened_plasma_energy_over_polarisations_eV": 1.99, "polarisation_of_plasmon_and_onset": "along c", "lowest_plasmon_eV": 20.08, "interband_onset_eV": null, "reflectance_percent": {"450 nm": 46, "550 nm": 53, "633 nm": 57, "650 nm": 57}, "permittivity_at_633_nm": {"ε1": -3.3, "ε2": 20}, "interband_ε2": {"0.5 eV": 81, "0.75 eV": 48, "1 eV": 39, "1.25 eV": 32, "1.5 eV": 27, "2 eV": 19, "3 eV": 11, "5 eV": 6.9}, "plasmonic_quality_−ε1/ε2_at_633_nm": 0.16, "colour_CIELAB": {"L*": 78, "a*": 1, "b*": 7, "C*": 7}, "sunlight_absorbed_by_an_opaque_piece_percent": 42, "daylight_through_a_10_nm_film_percent": 27, "width_of_hyperbolic_range_eV": 0.0, "absorption_of_a_small_sphere_in_water_um2_per_um3": {"400 to 700 nm": 18, "700 to 1350 nm": 5.1}, "mean_interband_ε2_from_800_to_2500_nm": 42}, "structure": {"cell": {"a": 9.097, "c": 4.524}, "sites": [["Ni", "8g", 0.0347, 0.1365, 0.2232], ["Ni", "8g", 0.0734, 0.61, 0.0245], ["Ni", "8g", 0.1655, 0.7175, 0.4827], ["As", "8g", 0.0494, 0.2153, 0.7286]], "relaxed_in": "r²SCAN", "starting_structure": "a guess, made by putting other elements into another crystal's structure, and relaxing or resizing it with learned potentials"}, "ground_state": {"method": "r²SCAN", "program": "dft", "energy_above_hull_meV_per_atom": 31, "magnetic_order": "none"}, "notes_on_the_results": {"notes": ["The free electrons' plasma energy is 2.48 eV (2.0 across c and 3.2 along c). The plasmon is given for light polarised along c, where the crystal conducts best. That polarisation's ε₁ first rises through zero at 0.76 eV, but with an ε₂ of 49 that is too damped to count as a plasmon. The lowest zero that is sharp, or has little loss, is the plasmon at 20.08 eV.", "For light polarised along c, the ε₂ of the transitions between bands is already over 1 at 0.3 eV, the lowest energy that is looked at, so no onset is given. A clear window, in which it stays under 1 just above the plasmon, is looked for only where the plasmon lies under 5 eV.", "At 633 nm, depending on the polarisation, it reflects 56% across c and 58% along c, a contrast of 2 points.", "The absorption of a small sphere of it in water has no strong, clear peak between 0.5 and 5 eV, but rises to 58 μm² per μm³ by 5 eV. The sphere's plasmon needs ε₁ near −3.5 and a small ε₂.", "From 4.18 eV to 4.68 eV, ε₁ is negative for one polarisation and positive for another, and that is the widest of several such stretches. But to count as hyperbolic it has to be larger in size than ε₂ in both, and no such range is 0.05 eV wide. Within that stretch it comes nearest at 4.45 eV, where ε is −0.29 + 8.1i across c and 0.29 + 8.7i along c."]}, "run_times": {"this_property": ["r²SCAN single point with independent-particle optics (16 atoms, 320 k-points, 80-point k-mesh for the optics, 261 bands, k·p interpolation between the k-points): 3.8 min on 4 vCPUs (Intel Xeon)."]}}